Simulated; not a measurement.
{"fragment": "CHOH", "formula": "CH2O", "covered_by": "I*, 6 in the cell, or 5.3 a nm²", "face": "Mo(110)", "about": "Part of a network of reactions for the thermal atomic layer deposition of Mo on itself. The slab was cut from the crystal at rev-vdW-DF2's lattice (a = 3.149 Å), and is 6.7 Å thick, with its lowest 50% of atoms held. In rev-vdW-DF2's tests of this slab with Cl, CO and an adatom, a finer k-mesh than the energies' moved an energy of adsorption by up to 0.03 eV (1.5%), a wider cell (where the site was the same) by 0.02 eV (0.8%), and more held layers by 0.02 eV (0.9%), where the percentages are of those energies' mean size. ", "method": "Plane-wave PAW DFT in our DFT code. rev-vdW-DF2 made the structures and vibrations, from starts that learned potentials proposed, and r²SCAN+rVV10, optB88-vdW and RPBE are single points on those structures. optB88-vdW is close kin to rev-vdW-DF2, so their agreement shows little. RPBE has no dispersion, so it binds large fragments too weakly, to the slab and to each other. A star marks what is adsorbed. Energies are electronic, with no zero-point energy unless they say so. PET-MAD ran with D3 dispersion. The slab is Mo64, with its lowest 32 atoms held, in a cell of 1.12 nm² by 22.5 Å, with a dipole correction. Its k-mesh is 2×2 shifted for structures and 3×3 for energies, which are extrapolated from a Gaussian smearing of 0.2 eV. Each energy had a search for lower electronic states. rev-vdW-DF2's also tested for a magnet, and the other methods have spin only where it found one. In a bond or a structure the slab's atoms are marked (s) and the layer's (l), and z is from the slab's highest atom under the layer alone. Atoms count as bonded within 1.22 times the sum of their covalent radii plus 0.1 Å, and hollows of different stacking aren't told apart. Wavenumbers are with the slab held still, so by the reduced mass the stretch of a bond to one of its atoms is too low, by up to about half where that atom is much the lighter. The layer is held still too, so the stretch of a heavy atom's bond to one of its light atoms can be several times too low. The layer's copies are spectators, and whatever the equation names is added to them. Every structure has that same count, which stay whole on the slab but are arranged anew, and its energy is taken against the layer alone, as its own search arranged it, which needn't be the lowest way. What is added can squeeze the spectators into the rest of a small cell, which can cost more than on a wide face at this coverage. Only a metal atom that is added, bare or in a complex, may bond to spectators, and not if one of its ligands is their like. Any other bond to one counts as another species, and so as another step. Whether such a layer would form, or last at a process's temperature, isn't tested here.", "the_layer_alone_in_rev-vdW-DF2": {"copies_by_their_bonds": {"I to 3 Mo": 6}}, "known_errors": ["Against 9 binding energies of H, O and small molecules on Ru, Rh and Ir, derived from measurements, the mean absolute error was 0.33 eV (29% of the mean size) in rev-vdW-DF2, 0.49 (43%) in r²SCAN+rVV10, 0.33 (29%) in optB88-vdW and 0.29 (25%) in RPBE. In rev-vdW-DF2, all of them were too strong. RPBE's error is mostly that of NH₃ and two alkanes, which it binds too weakly or not at all. In rev-vdW-DF2, 7 differences between them of over 0.2 eV (0.61 on average) were 25% off, and 100% had the right sign. So rev-vdW-DF2 missed our pass mark (0.2 eV and 25%, with differences under 50% off and 85% right in sign). Trends between faces are barely tested. No measured case had a halogen, a precursor or a large ligand, or was on Mo or a compound.", "That check is of clean faces. Among spectators only two values were checked, water's binding among O on Ru and CO's barrier to burning among O on Rh (with 0.44 of a layer, against the measured 0.5), and the mean absolute error was 0.18 eV (20% of the mean size) in rev-vdW-DF2, 0.33 (37%) in r²SCAN+rVV10, 0.18 (21%) in optB88-vdW and 0.27 (30%) in RPBE. These are too few for a pass.", "A lower arrangement may exist. A fragment that is no step's reactant has seldom had such a start.", "Of 161 random states and tops on covered faces, a search twice as long from another seed found one lower by over 0.1 eV for 29 (18%), by 1.12 eV at most, and only a higher one for 25. It found one for 1 of the 2 that had none.", "In 14 random cases with no spin in the narrower cells, VASP's r²SCAN+rVV10 gave the saddles' heights over their two ends within 0.008 eV of this program's on average (1.0% of their mean size), and 0.04 eV at worst."], "search": "The learned potential PET-MAD relaxed 72 starts, and then 32 changes to the lowest. Some were set aside, as it broke up (1 start). Another learned potential relaxed the lowest again. DFT relaxed 5 of the proposed structures.", "reaction": "CH4(g) + H2O(g) → CHOH* + 2 H2(g)", "its_energy_eV": {"covered": {"rev-vdW-DF2": 1.61, "r²SCAN+rVV10": 1.71, "optB88-vdW": 1.69, "RPBE": 2.63, "range": "1.02 eV, 53% of their mean size (0.10 eV without RPBE)", "signs": "agree"}, "clean": {"rev-vdW-DF2": 0.97, "r²SCAN+rVV10": 1.02, "optB88-vdW": 0.99, "RPBE": 1.75}}, "rise_from_the_clean_face_eV": {"rev-vdW-DF2": 0.65, "r²SCAN+rVV10": 0.68, "optB88-vdW": 0.69, "RPBE": 0.88, "range": "0.23 eV, 32% of their mean size (0.04 eV without RPBE)", "signs": "agree"}, "in_rev-vdW-DF2": {"bonded": "C to 3 Mo; H to 1 Mo; O to 1 Mo", "bonded_on_the_clean_face": "C to 3 Mo; H to 1 Mo; O to 1 Mo", "bonds_to_the_slab_Å": {"C1–Mo(s)": [2.13, 2.2, 2.2], "H2–Mo(s)": [2.05], "O3–Mo(s)": [2.36]}, "own_bonds_Å": {"C1–H2": 1.16, "C1–O3": 1.44, "O3–H4": 0.98}, "bader_charge_e": -0.75, "bader_charges_e": {"C1": -0.26, "H2": -0.01, "O3": -1.03, "H4": 0.56}, "work_function_eV": {"the_layer_alone": 4.17, "with_it": 4.09}, "wavenumbers_cm-1": "153 168 289 357 462 537 623 891 1154 1330 2367 3445", "to_the_nearest_spectators_Å": ["C1–I(l) 3.26", "O3–I(l) 3.42", "H4–I(l) 3.48"], "structure_Å": "C1 0.00 0.00 1.35; H2 -0.12 -1.03 1.87; O3 0.87 0.74 2.23; H4 0.43 1.61 2.38; Mo(s) 1.39 0.97 -0.06; Mo(s) -0.33 -1.64 -0.08; Mo(s) -1.40 0.94 0.04; I(l) -3.06 0.47 2.36; I(l) 3.77 -1.06 2.29; I(l) 0.62 5.08 2.26"}, "doubts": ["Some of these results are doubtful; see the notes after them."], "notes_on_the_results": {"doubts": ["In rev-vdW-DF2 1 of 5 starts of CHOH* on the clean face didn't stay as they were. The lowest of those became COH* + H*, 0.67 eV below the given state, which may be short-lived."]}, "run_times": ["a search for a fragment's layers with the learned potential PET-MAD (74 atoms): 528 s on 16 vCPUs (AMD EPYC).", "anneals by molecular dynamics, and relaxations with a learned potential, and not DFT (70 atoms): 91 s on one shared H100.", "relaxations with a learned potential, and not DFT, 2 runs (70 to 74 atoms): 1 to 2 s each on one shared H100.", "rev-vdW-DF2 relaxation of a slab in our DFT code, 9 runs (70 to 74 atoms): 46 to 275 s each on 16 vCPUs (AMD EPYC, Intel Xeon).", "rev-vdW-DF2 single point on a slab in our DFT code, with a search for lower electronic states, 3 runs (70 to 74 atoms): 26 to 616 s each on 16 vCPUs (AMD EPYC).", "a search for a fragment's poses with the learned potential PET-MAD (68 atoms): 107 s on 16 vCPUs (AMD EPYC).", "a search for a fragment's poses among spectators with the learned potential PET-MAD (74 atoms): 233 s on 16 vCPUs (AMD EPYC).", "r²SCAN+rVV10 single point on a slab in our DFT code, with a search for lower electronic states, 2 runs (70 to 74 atoms): 207 to 225 s each on 16 vCPUs (AMD EPYC).", "optB88-vdW single point on a slab in our DFT code, with a search for lower electronic states, 2 runs (70 to 74 atoms): 42 to 120 s each on 16 vCPUs (AMD EPYC, Intel Xeon).", "RPBE single point on a slab in our DFT code, with a search for lower electronic states, 2 runs (70 to 74 atoms): 35 to 106 s each on 16 vCPUs (AMD EPYC, Intel Xeon).", "rev-vdW-DF2 force constants of an adsorbate by finite differences in our DFT code (74 atoms): 417 s on 16 vCPUs (AMD EPYC)."]}